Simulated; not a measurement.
{"material": "amorphous P₂Ti₂O₉ on GaN", "family": "amorphous insulators on GaN and silicon carbide", "design": {"channel": "GaN", "host": "Ti", "guest": "P", "share": 0.5, "nitrogen": 0}, "what": "one cell of amorphous P₂Ti₂O₉", "formula": "Ti16O72P16", "method": "Quenched from the melt with the learned potential PET-MAD, which also gave the vibrations, and relaxed with its cell in r²SCAN (our DFT code). The gap with vibrations is from one snapshot, so its difference from the gap at rest is noisy. A gap is at Γ. It passes over one filled level for every 20 anions, and up to as many empty ones that are spread over fewer than ten atoms. The optical permittivity is from r²SCAN in VASP.", "check_against_measurements": {"summary": "Barriers for holes were compared with 18 photoemission values from three groups, mostly of simple oxides on GaN. A change of insulator within one group's values was 0.63 eV off, against 1.03 eV for predicting no change, but among the metal oxides alone it was hardly better than predicting no change. Barriers for electrons failed the same check (1.6 eV off, no better than no change), and oxynitrides, the interface's own dipole and the other properties are unchecked.", "properties": {"barrier for holes": {"bar": "missed, with an error in a change of 0.63 eV, where 0.5 was allowed and predicting no change gives 1.03", "least_change_taken_as_resolved": "0.65 eV"}}, "failed": {"barrier for electrons": "an error in a change of 1.63 eV, against a bar of 0.50 and 1.60 for predicting no change"}}, "known_limit": "Against 12 measured cases on GaN and SiC, ten of this method's conduction edges were within about 0.8 eV, as often high as low. MgO's was about 3 eV too low, and that of an oxide of Al and Ti 1.5 eV too high. So a change in the barrier for electrons between insulators was no better than predicting none.", "caveats": ["By our own rule, a cell is partly crystallised if its cations' strongest Bragg peak is over half a perfect crystal's. Glassy ones have 0.15 to 0.4 of it, and some lie between.", "The hybrid's gaps of these glasses can miss those of real films by about 2 eV either way. Silica's is 9.9 eV against a measured 8.9 (Afanas'ev and Stesmans, 2000), and MgO's barriers on GaN are 2.3 eV for holes and 0.1 for electrons, against a measured 1.2 and 2.8 (Supardan and colleagues, 2019)."], "quench_ps": 14.7, "partly_crystallised": false, "density_g_cm3": 2.227, "optical_permittivity_zz": 2.768, "gap_ev": {"r2scan": 3.695, "hse06": 5.003, "dielectric_dependent_pbe0": 6.928, "dielectric_dependent_pbe0_with_vibrations": 6.54}, "cations": {"P": {"anions_around": 4.0, "median_bond_angstrom": 1.533}, "Ti": {"anions_around": 5.062, "median_bond_angstrom": 1.904}}, "largest_force_left_ev_angstrom": 0.048, "structure_from_learned_potential": {"lattice_angstrom": [[12.172, 0.0, 0.0], [0.0, 12.172, 0.0], [0.0, 0.0, 12.172]], "sites_fractional": [["O", 0.4661, 0.2762, 0.6455], ["O", 0.5483, 0.5962, 0.5008], ["Ti", 0.2467, 0.294, 0.0056], ["O", 0.7734, 0.7561, 0.7864], ["P", 0.1566, 0.5958, 0.7069], ["O", 0.5494, 0.4465, 0.1129], ["O", 0.1304, 0.4763, 0.6891], ["O", 0.4806, 0.8285, 0.4787], ["O", 0.1291, 0.6234, 0.83], ["O", 0.5933, 0.851, 0.7858], ["O", 0.3806, 0.8096, 0.6706], ["O", 0.2773, 0.6298, 0.6888], ["Ti", 0.8348, 0.2781, 0.2761], ["O", 0.8855, 0.8722, 0.1059], ["O", 0.2909, 0.295, 0.7536], ["Ti", 0.4454, 0.8235, 0.7996], ["P", 0.4021, 0.9187, 0.4418], ["O", 0.6019, 0.8598, 0.3127], ["Ti", 0.1578, 0.7634, 0.1314], ["O", 0.6599, 0.1148, 0.3273], ["Ti", 0.7073, 0.4087, 0.0486], ["O", 0.406, 0.7142, 0.8967], ["P", 0.7172, 0.8795, 0.7906], ["P", 0.8846, 0.4694, 0.8576], ["O", 0.6616, 0.6258, 0.6737], ["Ti", 0.6054, 0.6285, 0.1252], ["O", 0.4185, 0.6778, 0.3367], ["O", 0.4861, 0.2532, 0.1514], ["O", 0.9684, 0.4793, 0.546], ["O", 0.8239, 0.5642, 0.7873], ["O", 0.0854, 0.8844, 0.0458], ["O", 0.4355, 0.052, 0.6338], ["O", 0.3175, 0.3969, 0.5744], ["P", 0.0015, 0.9061, 0.1364], ["O", 0.9007, 0.295, 0.5747], ["O", 0.291, 0.7746, 0.0544], ["Ti", 0.2142, 0.2438, 0.2803], ["P", 0.4069, 0.1477, 0.1532], ["O", 0.6825, 0.9852, 0.1444], ["O", 0.7974, 0.4067, 0.9226], ["O", 0.9962, 0.0345, 0.1583], ["P", 0.6345, 0.2023, 0.418], ["P", 0.7184, 0.6396, 0.7899], ["O", 0.7283, 0.5462, 0.0906], ["P", 0.2513, 0.312, 0.5018], ["O", 0.9666, 0.5221, 0.9351], ["O", 0.4539, 0.6496, 0.084], ["P", 0.1952, 0.2078, 0.7739], ["O", 0.0937, 0.6476, 0.0762], ["O", 0.3398, 0.8673, 0.3348], ["O", 0.6145, 0.6443, 0.2679], ["O", 0.4232, 0.4539, 0.7493], ["Ti", 0.8565, 0.4075, 0.4906], ["Ti", 0.2382, 0.7628, 0.6085], ["O", 0.2501, 0.3536, 0.3808], ["O", 0.6273, 0.1465, 0.5313], ["O", 0.7626, 0.9516, 0.7078], ["O", 0.1973, 0.1953, 0.8998], ["O", 0.163, 0.4064, 0.9637], ["Ti", 0.5668, 0.7232, 0.3906], ["O", 0.1018, 0.14, 0.298], ["O", 0.3373, 0.1628, 0.259], ["O", 0.2541, 0.7229, 0.4578], ["Ti", 0.4681, 0.1583, 0.5443], ["P", 0.9887, 0.134, 0.2412], ["O", 0.3871, 0.3623, 0.006], ["O", 0.3726, 0.9462, 0.8257], ["O", 0.2268, 0.1005, 0.7203], ["O", 0.2816, 0.5799, 0.9916], ["O", 0.6423, 0.6173, 0.8799], ["Ti", 0.5907, 0.994, 0.2638], ["O", 0.7391, 0.9142, 0.9127], ["P", 0.3836, 0.3616, 0.6858], ["P", 0.6654, 0.6061, 0.5433], ["O", 0.5916, 0.3095, 0.9805], ["P", 0.311, 0.7381, 0.348], ["O", 0.7571, 0.3256, 0.1588], ["P", 0.4999, 0.345, 0.0571], ["O", 0.9627, 0.2366, 0.1753], ["O", 0.4617, 0.0222, 0.4042], ["O", 0.7036, 0.71, 0.4823], ["Ti", 0.3095, 0.9721, 0.6877], ["O", 0.3062, 0.9359, 0.5203], ["O", 0.2309, 0.7102, 0.2566], ["Ti", 0.1248, 0.552, 0.9602], ["O", 0.0491, 0.8422, 0.2329], ["O", 0.1981, 0.2993, 0.1508], ["O", 0.7365, 0.5045, 0.5281], ["O", 0.6605, 0.7623, 0.0807], ["O", 0.4734, 0.0447, 0.1684], ["O", 0.731, 0.2844, 0.4039], ["O", 0.3115, 0.2023, 0.5039], ["P", 0.3589, 0.6769, 0.0073], ["O", 0.9018, 0.3854, 0.343], ["O", 0.3359, 0.1534, 0.0531], ["Ti", 0.0191, 0.3651, 0.6388], ["O", 0.52, 0.2499, 0.4041], ["O", 0.1332, 0.3057, 0.5376], ["O", 0.8936, 0.126, 0.3211], ["O", 0.087, 0.2516, 0.7373], ["O", 0.1003, 0.6813, 0.6326], ["O", 0.1867, 0.8816, 0.6784], ["Ti", 0.7385, 0.8812, 0.0594], ["O", 0.9334, 0.398, 0.7705]]}, "structure_after_r2scan": {"lattice_angstrom": [[12.214, -0.076, -0.212], [-0.076, 11.918, -0.001], [-0.212, -0.001, 12.366]], "sites_fractional": [["O", 0.4715, 0.3061, 0.6429], ["O", 0.5481, 0.572, 0.5024], ["Ti", 0.2453, 0.2937, 0.0009], ["O", 0.7672, 0.7523, 0.8022], ["P", 0.147, 0.6208, 0.7184], ["O", 0.5509, 0.4376, 0.1088], ["O", 0.1255, 0.4971, 0.6975], ["O", 0.4749, 0.8044, 0.4723], ["O", 0.1075, 0.6461, 0.8341], ["O", 0.5921, 0.8522, 0.8172], ["O", 0.3892, 0.8255, 0.6785], ["O", 0.2692, 0.6555, 0.7148], ["Ti", 0.8388, 0.2774, 0.2647], ["O", 0.8815, 0.882, 0.1473], ["O", 0.2976, 0.3293, 0.7428], ["Ti", 0.4419, 0.8475, 0.8126], ["P", 0.3942, 0.8915, 0.429], ["O", 0.5817, 0.8309, 0.3003], ["Ti", 0.1486, 0.7367, 0.1572], ["O", 0.6576, 0.0712, 0.3517], ["Ti", 0.71, 0.3999, 0.0322], ["O", 0.3837, 0.7654, 0.9246], ["P", 0.717, 0.878, 0.8165], ["P", 0.8827, 0.4607, 0.8464], ["O", 0.6686, 0.6326, 0.6655], ["Ti", 0.6018, 0.6125, 0.1237], ["O", 0.4053, 0.6377, 0.3437], ["O", 0.4902, 0.2389, 0.1344], ["O", 0.9752, 0.4962, 0.5391], ["O", 0.8222, 0.5606, 0.7821], ["O", 0.0762, 0.8652, 0.0772], ["O", 0.4415, 0.067, 0.6008], ["O", 0.3261, 0.4321, 0.5671], ["P", 0.0036, 0.8941, 0.1709], ["O", 0.9131, 0.3033, 0.5587], ["O", 0.2843, 0.7594, 0.0957], ["Ti", 0.2265, 0.2653, 0.2782], ["P", 0.3991, 0.1419, 0.15], ["O", 0.6643, 0.9784, 0.149], ["O", 0.7969, 0.3944, 0.9079], ["O", 0.0271, 0.0223, 0.2002], ["P", 0.6384, 0.1834, 0.4104], ["P", 0.7149, 0.6324, 0.7867], ["O", 0.727, 0.5386, 0.0789], ["P", 0.2585, 0.3457, 0.493], ["O", 0.9655, 0.5116, 0.9266], ["O", 0.4532, 0.6434, 0.0745], ["P", 0.213, 0.228, 0.7574], ["O", 0.0904, 0.6244, 0.083], ["O", 0.3209, 0.8273, 0.3357], ["O", 0.6045, 0.6143, 0.266], ["O", 0.435, 0.4901, 0.7404], ["Ti", 0.867, 0.4192, 0.4803], ["Ti", 0.2425, 0.7766, 0.612], ["O", 0.2522, 0.3878, 0.3739], ["O", 0.6357, 0.1696, 0.5337], ["O", 0.7565, 0.9545, 0.7353], ["O", 0.2205, 0.2027, 0.879], ["O", 0.162, 0.4065, 0.9548], ["Ti", 0.5555, 0.6955, 0.3837], ["O", 0.111, 0.1699, 0.3131], ["O", 0.3432, 0.1745, 0.256], ["O", 0.2588, 0.6915, 0.4768], ["Ti", 0.4762, 0.1922, 0.5396], ["P", 0.0005, 0.1373, 0.256], ["O", 0.3856, 0.3594, 0.9997], ["O", 0.3885, 0.9846, 0.8112], ["O", 0.2502, 0.129, 0.6932], ["O", 0.2758, 0.5927, 0.974], ["O", 0.6363, 0.5959, 0.8658], ["Ti", 0.5701, 0.9725, 0.2672], ["O", 0.7502, 0.9068, 0.9364], ["P", 0.3908, 0.3958, 0.6791], ["P", 0.6651, 0.5952, 0.5417], ["O", 0.5859, 0.3067, 0.9681], ["P", 0.2982, 0.6962, 0.3622], ["O", 0.7628, 0.3148, 0.1406], ["P", 0.5, 0.3377, 0.0482], ["O", 0.9652, 0.2253, 0.1733], ["O", 0.4472, 0.9906, 0.3752], ["O", 0.6955, 0.6964, 0.4711], ["Ti", 0.3257, 0.991, 0.6717], ["O", 0.3087, 0.9194, 0.5121], ["O", 0.2089, 0.66, 0.28], ["Ti", 0.1193, 0.5533, 0.9546], ["O", 0.0477, 0.8167, 0.2598], ["O", 0.2013, 0.3102, 0.1474], ["O", 0.7407, 0.4954, 0.5327], ["O", 0.6627, 0.7502, 0.0912], ["O", 0.4577, 0.033, 0.1641], ["O", 0.727, 0.2659, 0.3725], ["O", 0.3222, 0.2364, 0.4906], ["P", 0.3506, 0.687, 0.0163], ["O", 0.8959, 0.394, 0.3323], ["O", 0.3186, 0.1488, 0.0559], ["Ti", 0.027, 0.3783, 0.6334], ["O", 0.5212, 0.2251, 0.387], ["O", 0.144, 0.3353, 0.5325], ["O", 0.9052, 0.1324, 0.3311], ["O", 0.0996, 0.2649, 0.7256], ["O", 0.099, 0.7034, 0.6348], ["O", 0.1979, 0.9048, 0.6708], ["Ti", 0.7381, 0.8767, 0.0816], ["O", 0.9306, 0.3947, 0.757]]}, "run_times": ["r²SCAN and HSE06 on the channel's crystal in our DFT code (4 atoms): 11 s on 16 vCPUs (Intel Xeon).", "melt, quench and vibrations of the glass with PET-MAD, 6 runs (104 atoms): 1,196 to 1,385 s each on 4 vCPUs (Intel Xeon).", "r²SCAN relaxation of the glass in our DFT code, 6 runs (104 atoms): 151 to 1,055 s each on 16 vCPUs (AMD EPYC, Intel Xeon).", "levels of the glass in our DFT code, once with HSE06 and twice with dielectric-dependent PBE0, 6 runs (104 atoms): 420 to 605 s each on 16 vCPUs (AMD EPYC, Intel Xeon).", "melt and quench of the insulator on the channel with PET-MAD, 10 runs (294 atoms): 1,261 to 2,112 s each on 16 vCPUs (AMD EPYC).", "r²SCAN relaxation of the stack in our DFT code, 10 runs (384 atoms): 366 to 934 s each on 16 vCPUs (AMD EPYC, Intel Xeon)."]}